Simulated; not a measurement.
{"formula": "In2TeSe2", "space_group": "I4_1md", "property": "vacancy", "of": {"defect": "Te vacancy", "charge": 0}, "method": {"name": "r²SCAN+rVV10 supercell, relaxed in a fixed cell", "program": "dft", "known_error": "In 25 pure metals the vacancy's energy was 0.3 eV from the measured one on average and up to 1.1 eV off, and five vacancies other than O's in compounds with a gap were 0.2 to 1.1 eV too low; no alloy or metallic compound was checked, and of magnetic compounds only two oxides, whose O vacancies were 0.3 and 0.9 eV too high."}, "notes": ["It is in a supercell of 60 atoms that repeats every 13.4 Å.", "In the compound the chemical potential of Te is at most its element's, and wherever it is lower, the vacancy costs less by as much.", "Only the neutral defect was calculated, though in a crystal with a gap a charged one may cost less.", "The values leave out spin–orbit coupling.", "The remaining notes are on the crystal's structure and ground state.", "The gap in r²SCAN+rVV10 is typically 20 to 30% too narrow, by our tests.", "With spin–orbit coupling a gap in r²SCAN+rVV10 is usually too narrow, so it needn't be nearer the real one than the gap without."], "structure": {"cell": {"a": 7.698, "c": 11.441}, "sites": [["In", "8b", 0, 0.2301, 0], ["Te", "4a", 0, 0, 0.5944], ["Se", "8b", 0, 0.2458, 0.2265]], "relaxed_in": "r²SCAN+rVV10", "starting_structure": "a calculated one, made by putting other elements into a structure from the Materials Project or the Crystallography Open Database and relaxing it with the learned potential PET-OMat"}, "values": {"formation_energy_with_its_atom_put_in_its_element_eV": 1.58, "the_same_with_no_atom_moved_eV": 2.32, "element_as": "trigonal Te (space group P3_121)", "change_of_net_moment_muB": 0.0}, "ground_state": {"method": "r²SCAN+rVV10", "program": "dft", "energy_above_hull_meV_per_atom": 9, "magnetic_order": "none"}, "notes_on_the_results": {"notes": ["Relaxing moves the nearest atoms: 2 In by 0.44 Å inwards. The only distance that shortens by 0.4 Å or more, to under 3.6 Å, is In–In, from 4.16 to 3.05 Å.", "The crystal's gap in r²SCAN+rVV10 is 1.77 eV, and the vacancy leaves no level deep in it, and no free electrons or holes. Its filled levels lie in the valence band or near it, so any electrons that it frees lie that low, which doesn't rule out a deep donor.", "A learned potential (PET-OMat) gave DFT its first guess, and found no other low minimum by pushing the atoms around this vacancy. From the undistorted crystal, DFT reached the same energy."]}, "run_times": {"this_property": ["The learned potential PET-OMat, relaxations of a supercell with a vacancy (59 atoms, 1 defect position): 31 s on 16 vCPUs (AMD EPYC).", "r²SCAN+rVV10 relaxation in a fixed cell, 3 runs (4 k-points): from 53 s (59 atoms, 5 steps) to 71 s (59 atoms, 7 steps) on 16 vCPUs (Intel Xeon), summing to 3.2 min.", "r²SCAN+rVV10 single point, 6 runs (59 atoms): from 29 s (4 k-points) to 70 s (4 k-points, spin-polarised) on 16 vCPUs (Intel Xeon), summing to 5.5 min.", "r²SCAN+rVV10 single point, 2 runs (10 atoms): 14 s (24 k-points) and 41 s (48 k-points) on 4 vCPUs (Intel Xeon).", "Together these used 2.5 vCPU-hours.", "Its runs, timed or not, include those on the perfect crystal, but not any shared ones behind its element's energy."]}}